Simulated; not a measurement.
{"material": "amorphous La₀.₉Ga₀.₁O₁.₅ on SiGe", "family": "amorphous insulators on silicon, germanium and other cubic channels", "design": {"channel": "SiGe", "host": "La", "guest": "Ga", "share": 0.1, "nitrogen": 0}, "what": "one periodic stack of amorphous La₀.₉Ga₀.₁O₁.₅ and SiGe(001), with two interfaces", "formula": "Ga4La38Ge44O79Si44", "method": "A stack is periodic, with two abrupt interfaces on SiGe(001), and has no native oxide, interlayer, hydrogen or fixed charge. The insulator has just enough extra anions to take the electrons of the faces' cut bonds. The channel is an unstrained, ordered cell of eight atoms, and not a random alloy. The insulator was melted and quenched between the faces by the learned potential PET-MAD, with every mass set to 25 u, under restraints that keep the channel whole, its back bonds free of anions, the anions apart and the film unpolarised. Then r²SCAN relaxed it for up to about eight steps at one k-point, with the channel's inner planes held, and lined up the two sides by the potentials at their atoms. The insulator's edges are medians over 6 cells of the glass alone, which PET-MAD quenched and r²SCAN relaxed. They are from PBE0 with 1/ε∞ of exact exchange, in one snapshot of PET-MAD's zero-point and 300 K vibrations. The channel's edges are HSE06's at r²SCAN's lattice, with the valence edge raised as spin–orbit coupling raises r²SCAN's. The code is our DFT code, but for the channel's lattice and spin–orbit shift and the glass's ε∞, which are VASP's.", "check_against_measurements": {"summary": "This method failed its check, against internal photoemission from one group on 12 channels and photoemission from seven groups on silicon. Between channels, a change in the insulator's conduction edge over the channel's valence edge was 0.68 eV off (root mean square), where 0.5 was allowed and predicting no change gives 0.70. A change of insulator was 0.69 eV off for electrons, against 0.64, and 0.87 for holes, against 0.92. Without silica, both were about twice as far off as predicting no change. Against internal photoemission, the conduction edges of insulators other than silica lay 0.5 eV too low on silicon, on average, and 0.5 eV too high on germanium. Barriers for holes were 0.7 eV too high on average, and Al₂O₃'s and HfO₂'s on silicon 0.9 to 2.3 eV too high. Nine of the alloy channels weren't compared, SiGe among them. The channel's gap, which the barrier for electrons subtracts, is unchecked, as are the density, the permittivity and the bonds.", "properties": {}}, "caveats": ["The potential feels no long-range field, and it sets where the ions near the interface end up, and so the interface's dipole. Melting eight pairs again in r²SCAN moved their mean barriers by up to 0.7 eV, and the standard errors leave that out.", "A stack has a gap if r²SCAN gives it over 0.3 eV at its one k-point. The others are averaged in, and the mean is unsound if they are the majority.", "By our own rule, a cell is partly crystallised if its cations' strongest Bragg peak is over half a perfect crystal's. Glassy ones have 0.15 to 0.4 of it, and some lie between.", "The hybrid's gaps of these glasses can miss those of real films by about 2 eV either way. Silica's is 9.9 eV against a measured 8.9 (Afanas'ev and Stesmans, 2000)."], "this_stack": {"electron_barrier_ev": 2.206, "hole_barrier_ev": 2.123, "r2scan_gap_at_one_k_point_ev": 1.112}, "mean_of_all_stacks": {"electron_barrier_ev": 2.172, "hole_barrier_ev": 2.157, "percent_with_a_gap": 90.0}, "partly_crystallised": false, "strongest_bragg_peak_of_the_cations": 0.308, "mean_atom_of_the_channel_faces": {"bonds_to_insulator_anions": 2.0, "bonds_to_insulator_cations": 0.0, "bonds_along_the_face": 0.0, "share_with_under_four_bonds": 0.0}, "largest_force_left_ev_angstrom": 0.231, "quench_ps": 13.8, "structure_from_learned_potential": {"lattice_angstrom": [[11.106, 0.0, 0.0], [0.0, 11.106, 0.0], [0.0, 0.0, 32.156]], "sites_fractional": [["Si", 0.9877, 0.9692, 0.4358], ["Ge", 0.2619, 0.2595, 0.4291], ["Si", 0.0233, 0.5217, 0.4308], ["Ge", 0.238, 0.74, 0.4285], ["Si", 0.5309, 0.0067, 0.4301], ["Ge", 0.7403, 0.2339, 0.4304], ["Si", 0.4859, 0.4673, 0.4354], ["Ge", 0.7718, 0.7663, 0.4291], ["Si", 0.1203, 0.3762, 0.3885], ["Ge", 0.3839, 0.1162, 0.3894], ["Si", 0.1177, 0.8744, 0.3874], ["Ge", 0.3906, 0.6209, 0.3917], ["Si", 0.6218, 0.3729, 0.389], ["Ge", 0.8891, 0.1177, 0.3914], ["Si", 0.6315, 0.8755, 0.386], ["Ge", 0.8855, 0.6252, 0.3873], ["Si", 0.0029, 0.2484, 0.3463], ["Ge", 0.2465, 0.0003, 0.3461], ["Si", 0.0036, 0.7497, 0.3437], ["Ge", 0.2508, 0.5027, 0.3467], ["Si", 0.5024, 0.248, 0.3455], ["Ge", 0.7531, 0.0052, 0.345], ["Si", 0.5055, 0.749, 0.3461], ["Ge", 0.7475, 0.5012, 0.3466], ["Si", 0.1223, 0.125, 0.3022], ["Ge", 0.3778, 0.375, 0.3022], ["Si", 0.1223, 0.625, 0.3022], ["Ge", 0.3778, 0.875, 0.3022], ["Si", 0.6223, 0.125, 0.3022], ["Ge", 0.8778, 0.375, 0.3022], ["Si", 0.6223, 0.625, 0.3022], ["Ge", 0.8778, 0.875, 0.3022], ["Si", 0.0027, 0.0, 0.259], ["Ge", 0.2472, 0.25, 0.259], ["Si", 0.0027, 0.5, 0.259], ["Ge", 0.2472, 0.75, 0.259], ["Si", 0.5027, 0.0, 0.259], ["Ge", 0.7472, 0.25, 0.259], ["Si", 0.5027, 0.5, 0.259], ["Ge", 0.7472, 0.75, 0.259], ["Si", 0.1223, 0.375, 0.2159], ["Ge", 0.3778, 0.125, 0.2159], ["Si", 0.1223, 0.875, 0.2159], ["Ge", 0.3778, 0.625, 0.2159], ["Si", 0.6223, 0.375, 0.2159], ["Ge", 0.8778, 0.125, 0.2159], ["Si", 0.6223, 0.875, 0.2159], ["Ge", 0.8778, 0.625, 0.2159], ["Si", 0.0027, 0.25, 0.1727], ["Ge", 0.2472, 0.0, 0.1727], ["Si", 0.0027, 0.75, 0.1727], ["Ge", 0.2472, 0.5, 0.1727], ["Si", 0.5027, 0.25, 0.1727], ["Ge", 0.7472, 0.0, 0.1727], ["Si", 0.5027, 0.75, 0.1727], ["Ge", 0.7472, 0.5, 0.1727], ["Si", 0.1223, 0.125, 0.1295], ["Ge", 0.3778, 0.375, 0.1295], ["Si", 0.1223, 0.625, 0.1295], ["Ge", 0.3778, 0.875, 0.1295], ["Si", 0.6223, 0.125, 0.1295], ["Ge", 0.8778, 0.375, 0.1295], ["Si", 0.6223, 0.625, 0.1295], ["Ge", 0.8778, 0.875, 0.1295], ["Si", 0.0033, 0.0012, 0.0865], ["Ge", 0.2543, 0.2427, 0.0863], ["Si", 0.0035, 0.4995, 0.0853], ["Ge", 0.248, 0.7506, 0.0844], ["Si", 0.5041, 0.9984, 0.0847], ["Ge", 0.7484, 0.2493, 0.0843], ["Si", 0.505, 0.4997, 0.0864], ["Ge", 0.7536, 0.7429, 0.0859], ["Si", 0.1263, 0.3687, 0.0457], ["Ge", 0.3844, 0.1231, 0.0391], ["Si", 0.1192, 0.8784, 0.0418], ["Ge", 0.3894, 0.6297, 0.0424], ["Si", 0.6205, 0.375, 0.0414], ["Ge", 0.8886, 0.1297, 0.0415], ["Si", 0.6273, 0.8683, 0.0441], ["Ge", 0.8855, 0.6232, 0.0391], ["Si", 0.0325, 0.2363, 0.9987], ["Ge", 0.2324, 0.0144, 0.9965], ["Si", 0.9876, 0.7725, 0.9967], ["Ge", 0.2663, 0.4832, 0.0052], ["Si", 0.4849, 0.2723, 0.9964], ["Ge", 0.7673, 0.9842, 0.0032], ["Si", 0.5347, 0.7307, 0.9979], ["Ge", 0.7369, 0.5084, 0.9964], ["La", 0.8547, 0.4209, 0.8137], ["La", 0.4765, 0.1401, 0.6159], ["La", 0.7436, 0.2405, 0.9072], ["O", 0.4281, 0.5952, 0.8921], ["O", 0.9811, 0.3054, 0.9587], ["La", 0.0101, 0.2839, 0.5131], ["La", 0.5157, 0.9839, 0.9193], ["O", 0.684, 0.4224, 0.8545], ["La", 0.6968, 0.2437, 0.7261], ["O", 0.3908, 0.3515, 0.8383], ["O", 0.5311, 0.2518, 0.7693], ["O", 0.2397, 0.4154, 0.6887], ["O", 0.7754, 0.2691, 0.4828], ["O", 0.9298, 0.558, 0.6989], ["La", 0.1842, 0.9276, 0.7171], ["O", 0.6569, 0.8424, 0.8866], ["O", 0.0048, 0.7987, 0.7148], ["O", 0.966, 0.4811, 0.4748], ["O", 0.1752, 0.3124, 0.7673], ["O", 0.0531, 0.0216, 0.4767], ["O", 0.0248, 0.5422, 0.8448], ["La", 0.4549, 0.1191, 0.8206], ["O", 0.5325, 0.4937, 0.4824], ["O", 0.8791, 0.6542, 0.7865], ["O", 0.4758, 0.7923, 0.9578], ["O", 0.1316, 0.6175, 0.4441], ["O", 0.0674, 0.0423, 0.7756], ["O", 0.3941, 0.3269, 0.5955], ["O", 0.3132, 0.0941, 0.7546], ["La", 0.3159, 0.6022, 0.7162], ["O", 0.1955, 0.9652, 0.5643], ["La", 0.7512, 0.5136, 0.5114], ["La", 0.075, 0.194, 0.8964], ["O", 0.9926, 0.0725, 0.6924], ["La", 0.3076, 0.7958, 0.6097], ["O", 0.6623, 0.19, 0.5829], ["La", 0.3733, 0.267, 0.7144], ["La", 0.1004, 0.0805, 0.6259], ["O", 0.7724, 0.4607, 0.9454], ["La", 0.7237, 0.8337, 0.7947], ["O", 0.6092, 0.669, 0.8204], ["La", 0.646, 0.0941, 0.5214], ["O", 0.8791, 0.4038, 0.5544], ["O", 0.8851, 0.8716, 0.4514], ["O", 0.5315, 0.2336, 0.9509], ["Ga", 0.1856, 0.1596, 0.7856], ["O", 0.4354, 0.1435, 0.5335], ["Ga", 0.9449, 0.6846, 0.8397], ["O", 0.9104, 0.9103, 0.6145], ["O", 0.2094, 0.1281, 0.8409], ["O", 0.9066, 0.2609, 0.7579], ["Ga", 0.9892, 0.6546, 0.7422], ["O", 0.3627, 0.5838, 0.7877], ["O", 0.5995, 0.1277, 0.8725], ["La", 0.3784, 0.343, 0.5259], ["Ga", 0.9371, 0.1004, 0.7469], ["La", 0.6469, 0.6178, 0.8932], ["O", 0.2763, 0.9551, 0.9484], ["La", 0.2874, 0.009, 0.5057], ["O", 0.0475, 0.725, 0.9542], ["La", 0.2751, 0.7322, 0.9304], ["O", 0.3725, 0.3748, 0.4446], ["O", 0.4901, 0.9462, 0.4735], ["O", 0.6308, 0.6298, 0.9797], ["O", 0.6345, 0.9415, 0.6514], ["O", 0.705, 0.692, 0.4707], ["La", 0.5367, 0.4588, 0.7959], ["La", 0.1507, 0.6158, 0.5232], ["La", 0.961, 0.9269, 0.5442], ["O", 0.0198, 0.7237, 0.5605], ["O", 0.3344, 0.6411, 0.5502], ["La", 0.418, 0.7641, 0.8241], ["O", 0.7615, 0.3661, 0.6705], ["La", 0.3733, 0.4002, 0.907], ["O", 0.371, 0.8062, 0.6852], ["O", 0.8778, 0.8676, 0.9838], ["O", 0.3896, 0.9429, 0.8632], ["La", 0.7149, 0.5621, 0.6965], ["O", 0.2862, 0.1342, 0.6538], ["O", 0.4798, 0.8615, 0.5675], ["O", 0.7147, 0.0276, 0.9536], ["O", 0.0421, 0.3066, 0.6388], ["O", 0.2221, 0.5317, 0.955], ["O", 0.6828, 0.7876, 0.7267], ["La", 0.2086, 0.4722, 0.8174], ["O", 0.4827, 0.4812, 0.7173], ["La", 0.0366, 0.3767, 0.7099], ["O", 0.9509, 0.8484, 0.8395], ["La", 0.0033, 0.7129, 0.6361], ["O", 0.645, 0.6365, 0.5531], ["La", 0.8256, 0.9085, 0.6841], ["O", 0.2506, 0.8336, 0.7769], ["O", 0.1754, 0.4051, 0.5409], ["La", 0.4938, 0.7256, 0.5126], ["O", 0.5375, 0.9248, 0.786], ["O", 0.1985, 0.6204, 0.6321], ["O", 0.7886, 0.705, 0.6462], ["O", 0.8552, 0.658, 0.8878], ["O", 0.121, 0.5593, 0.7527], ["La", 0.8467, 0.8907, 0.9066], ["La", 0.1569, 0.9124, 0.8333], ["O", 0.1276, 0.136, 0.9786], ["La", 0.2154, 0.4145, 0.6178], ["O", 0.9192, 0.3279, 0.8754], ["La", 0.5202, 0.9292, 0.7118], ["O", 0.2167, 0.7362, 0.865], ["O", 0.7861, 0.0296, 0.7465], ["O", 0.7202, 0.4385, 0.7579], ["O", 0.2265, 0.2181, 0.4813], ["O", 0.2689, 0.7886, 0.4799], ["O", 0.6248, 0.1169, 0.443], ["O", 0.754, 0.9316, 0.5383], ["O", 0.974, 0.1469, 0.564], ["O", 0.3755, 0.37, 0.9861], ["La", 0.6846, 0.8149, 0.5947], ["O", 0.5345, 0.1577, 0.6857], ["La", 0.8373, 0.2843, 0.6095], ["La", 0.9976, 0.4991, 0.9186], ["O", 0.1721, 0.3836, 0.8892], ["O", 0.1489, 0.8782, 0.6464], ["O", 0.9046, 0.0836, 0.8948]]}, "structure_after_r2scan": {"lattice_angstrom": [[11.106, 0.0, 0.0], [0.0, 11.106, 0.0], [0.0, 0.0, 32.156]], "sites_fractional": [["Si", 0.9818, 0.9726, 0.4355], ["Ge", 0.2583, 0.2624, 0.4296], ["Si", 0.0183, 0.5235, 0.4308], ["Ge", 0.2306, 0.74, 0.4313], ["Si", 0.5219, 0.0097, 0.4291], ["Ge", 0.7346, 0.2329, 0.4297], ["Si", 0.4853, 0.4647, 0.4342], ["Ge", 0.7647, 0.7718, 0.4292], ["Si", 0.118, 0.3776, 0.3888], ["Ge", 0.3772, 0.1198, 0.389], ["Si", 0.1148, 0.8737, 0.3885], ["Ge", 0.3872, 0.6244, 0.3937], ["Si", 0.6202, 0.3713, 0.3879], ["Ge", 0.8851, 0.1206, 0.391], ["Si", 0.6257, 0.8775, 0.3858], ["Ge", 0.8804, 0.6292, 0.388], ["Si", 0.0023, 0.249, 0.346], ["Ge", 0.2443, 0.9982, 0.346], ["Si", 0.002, 0.7492, 0.3438], ["Ge", 0.2506, 0.5034, 0.3472], ["Si", 0.5002, 0.2466, 0.3449], ["Ge", 0.7513, 0.0042, 0.3448], ["Si", 0.503, 0.7481, 0.3461], ["Ge", 0.7472, 0.5009, 0.3463], ["Si", 0.1223, 0.125, 0.3022], ["Ge", 0.3778, 0.375, 0.3022], ["Si", 0.1223, 0.625, 0.3022], ["Ge", 0.3778, 0.875, 0.3022], ["Si", 0.6223, 0.125, 0.3022], ["Ge", 0.8778, 0.375, 0.3022], ["Si", 0.6223, 0.625, 0.3022], ["Ge", 0.8778, 0.875, 0.3022], ["Si", 0.0027, 0.0, 0.259], ["Ge", 0.2472, 0.25, 0.259], ["Si", 0.0027, 0.5, 0.259], ["Ge", 0.2472, 0.75, 0.259], ["Si", 0.5027, 0.0, 0.259], ["Ge", 0.7472, 0.25, 0.259], ["Si", 0.5027, 0.5, 0.259], ["Ge", 0.7472, 0.75, 0.259], ["Si", 0.1223, 0.375, 0.2159], ["Ge", 0.3778, 0.125, 0.2159], ["Si", 0.1223, 0.875, 0.2159], ["Ge", 0.3778, 0.625, 0.2159], ["Si", 0.6223, 0.375, 0.2159], ["Ge", 0.8778, 0.125, 0.2159], ["Si", 0.6223, 0.875, 0.2159], ["Ge", 0.8778, 0.625, 0.2159], ["Si", 0.0027, 0.25, 0.1727], ["Ge", 0.2472, 0.0, 0.1727], ["Si", 0.0027, 0.75, 0.1727], ["Ge", 0.2472, 0.5, 0.1727], ["Si", 0.5027, 0.25, 0.1727], ["Ge", 0.7472, 0.0, 0.1727], ["Si", 0.5027, 0.75, 0.1727], ["Ge", 0.7472, 0.5, 0.1727], ["Si", 0.1223, 0.125, 0.1295], ["Ge", 0.3778, 0.375, 0.1295], ["Si", 0.1223, 0.625, 0.1295], ["Ge", 0.3778, 0.875, 0.1295], ["Si", 0.6223, 0.125, 0.1295], ["Ge", 0.8778, 0.375, 0.1295], ["Si", 0.6223, 0.625, 0.1295], ["Ge", 0.8778, 0.875, 0.1295], ["Si", 0.9995, 0.0038, 0.0867], ["Ge", 0.2524, 0.2446, 0.087], ["Si", 0.9999, 0.502, 0.086], ["Ge", 0.2452, 0.7534, 0.0852], ["Si", 0.5007, 0.0006, 0.0855], ["Ge", 0.7459, 0.2517, 0.085], ["Si", 0.5017, 0.5019, 0.0871], ["Ge", 0.7514, 0.7444, 0.0865], ["Si", 0.1217, 0.3704, 0.0474], ["Ge", 0.3804, 0.1249, 0.0395], ["Si", 0.1147, 0.8797, 0.0426], ["Ge", 0.3833, 0.631, 0.0437], ["Si", 0.616, 0.3767, 0.0424], ["Ge", 0.8817, 0.1314, 0.0418], ["Si", 0.6221, 0.8692, 0.0458], ["Ge", 0.8804, 0.6241, 0.0391], ["Si", 0.0255, 0.241, 0.0005], ["Ge", 0.2247, 0.0188, 0.998], ["Si", 0.9792, 0.777, 0.9979], ["Ge", 0.2586, 0.4862, 0.0072], ["Si", 0.4775, 0.2777, 0.9978], ["Ge", 0.758, 0.9857, 0.0047], ["Si", 0.5259, 0.7343, 0.9999], ["Ge", 0.7271, 0.5124, 0.9974], ["La", 0.8369, 0.4248, 0.8136], ["La", 0.4566, 0.144, 0.6153], ["La", 0.7232, 0.2478, 0.9059], ["O", 0.4127, 0.6001, 0.8953], ["O", 0.9728, 0.3123, 0.9613], ["La", 0.995, 0.2816, 0.5123], ["La", 0.5003, 0.987, 0.9193], ["O", 0.6655, 0.4246, 0.856], ["La", 0.6719, 0.2491, 0.726], ["O", 0.3719, 0.3506, 0.8405], ["O", 0.4975, 0.2589, 0.767], ["O", 0.2213, 0.4301, 0.6884], ["O", 0.7698, 0.2676, 0.4821], ["O", 0.9113, 0.5665, 0.6972], ["La", 0.1552, 0.9268, 0.7178], ["O", 0.6405, 0.8457, 0.8881], ["O", 0.9729, 0.8067, 0.7178], ["O", 0.9579, 0.4817, 0.4741], ["O", 0.153, 0.3109, 0.7658], ["O", 0.0434, 0.0256, 0.4771], ["O", 0.0067, 0.5476, 0.8458], ["La", 0.4296, 0.1243, 0.8208], ["O", 0.5398, 0.4909, 0.4799], ["O", 0.856, 0.6563, 0.7876], ["O", 0.4632, 0.7975, 0.9609], ["O", 0.127, 0.6162, 0.4456], ["O", 0.0393, 0.0429, 0.7764], ["O", 0.3643, 0.3275, 0.5978], ["O", 0.286, 0.0911, 0.756], ["La", 0.2988, 0.61, 0.7209], ["O", 0.1833, 0.9645, 0.568], ["La", 0.7486, 0.5262, 0.512], ["La", 0.0552, 0.1997, 0.8975], ["O", 0.9656, 0.0732, 0.6927], ["La", 0.2843, 0.8109, 0.6128], ["O", 0.6428, 0.1956, 0.5846], ["La", 0.3393, 0.2563, 0.7128], ["La", 0.073, 0.0769, 0.6262], ["O", 0.7595, 0.4635, 0.9467], ["La", 0.7003, 0.8378, 0.7944], ["O", 0.5874, 0.6725, 0.8216], ["La", 0.6289, 0.1088, 0.5208], ["O", 0.8651, 0.4071, 0.5548], ["O", 0.8763, 0.8782, 0.4514], ["O", 0.5236, 0.2416, 0.9521], ["Ga", 0.1572, 0.1594, 0.7857], ["O", 0.4228, 0.1465, 0.5357], ["Ga", 0.925, 0.6886, 0.8402], ["O", 0.8875, 0.9146, 0.6134], ["O", 0.1839, 0.1331, 0.8412], ["O", 0.8855, 0.2636, 0.7592], ["Ga", 0.9653, 0.6586, 0.7424], ["O", 0.3387, 0.5809, 0.791], ["O", 0.5773, 0.1322, 0.8727], ["La", 0.3592, 0.3639, 0.5274], ["Ga", 0.9105, 0.1028, 0.7469], ["La", 0.6307, 0.623, 0.8935], ["O", 0.2677, 0.9611, 0.95], ["La", 0.279, 0.0112, 0.5087], ["O", 0.0367, 0.7295, 0.9551], ["La", 0.2617, 0.7367, 0.9319], ["O", 0.3715, 0.3748, 0.4447], ["O", 0.4749, 0.9522, 0.472], ["O", 0.6228, 0.6349, 0.9817], ["O", 0.601, 0.9424, 0.6505], ["O", 0.6952, 0.7021, 0.4708], ["La", 0.5168, 0.4619, 0.797], ["La", 0.1303, 0.6142, 0.5279], ["La", 0.9327, 0.9296, 0.5411], ["O", 0.9717, 0.7257, 0.555], ["O", 0.3344, 0.581, 0.5335], ["La", 0.3952, 0.7675, 0.8254], ["O", 0.7462, 0.3684, 0.672], ["La", 0.3574, 0.4049, 0.9079], ["O", 0.3409, 0.8084, 0.6866], ["O", 0.8701, 0.8722, 0.9854], ["O", 0.3701, 0.948, 0.8643], ["La", 0.6874, 0.5714, 0.6982], ["O", 0.2645, 0.1132, 0.6579], ["O", 0.4475, 0.8467, 0.5653], ["O", 0.6978, 0.0268, 0.9563], ["O", 0.0228, 0.304, 0.6408], ["O", 0.21, 0.5367, 0.9582], ["O", 0.6585, 0.7924, 0.7267], ["La", 0.1847, 0.4658, 0.8179], ["O", 0.4792, 0.5189, 0.7182], ["La", 0.0097, 0.3828, 0.71], ["O", 0.9304, 0.8526, 0.8406], ["La", 0.9706, 0.7165, 0.6305], ["O", 0.6293, 0.6394, 0.5524], ["La", 0.7988, 0.9106, 0.6837], ["O", 0.2269, 0.8296, 0.7776], ["O", 0.1513, 0.402, 0.5417], ["La", 0.4781, 0.715, 0.5091], ["O", 0.513, 0.9283, 0.7864], ["O", 0.1638, 0.6298, 0.6072], ["O", 0.7586, 0.7123, 0.6454], ["O", 0.8388, 0.6636, 0.8894], ["O", 0.0932, 0.5593, 0.7549], ["La", 0.8297, 0.8949, 0.9075], ["La", 0.1345, 0.9147, 0.8336], ["O", 0.1205, 0.1406, 0.9807], ["La", 0.1884, 0.4181, 0.6175], ["O", 0.904, 0.3335, 0.8764], ["La", 0.4929, 0.9355, 0.7124], ["O", 0.1978, 0.7436, 0.8676], ["O", 0.7577, 0.0353, 0.746], ["O", 0.7003, 0.4406, 0.7595], ["O", 0.2169, 0.2211, 0.4807], ["O", 0.2558, 0.792, 0.4825], ["O", 0.6203, 0.1158, 0.4414], ["O", 0.7274, 0.9411, 0.5375], ["O", 0.9548, 0.1479, 0.5641], ["O", 0.367, 0.3733, 0.9883], ["La", 0.6565, 0.8194, 0.593], ["O", 0.5111, 0.1665, 0.6851], ["La", 0.8181, 0.2889, 0.6099], ["La", 0.9829, 0.5051, 0.9193], ["O", 0.1554, 0.3889, 0.8913], ["O", 0.1162, 0.87, 0.6476], ["O", 0.8847, 0.0893, 0.8968]]}, "definitions": "The barrier for holes is the channel's valence edge less the insulator's, and that for electrons is the insulator's conduction edge less the channel's. By our own rule, the glass's valence edge passes over one filled level for every 20 anions, which in oxides usually puts it 0.2 to 0.7 eV under the highest, and with nitrogen can put it further. Its conduction edge passes over up to as many empty levels that are spread over fewer than ten atoms.", "run_times": ["r²SCAN and HSE06 on the channel's crystal in our DFT code (8 atoms): 40 s on 16 vCPUs (AMD EPYC).", "melt, quench and vibrations of the glass with PET-MAD, 6 runs (95 atoms): 1,772 to 2,278 s each on 4 vCPUs (AMD EPYC, Intel Xeon).", "r²SCAN relaxation of the glass in our DFT code, 6 runs (95 atoms): 140 to 1,035 s each on 16 vCPUs (AMD EPYC).", "levels of the glass in our DFT code, once with HSE06 and twice with dielectric-dependent PBE0, 6 runs (95 atoms): 300 to 562 s each on 16 vCPUs (AMD EPYC, Intel Xeon).", "melt and quench of the insulator on the channel with PET-MAD, 10 runs (209 atoms): 500 to 1,359 s each on 16 vCPUs (AMD EPYC, Intel Xeon).", "r²SCAN relaxation of the stack in our DFT code, 10 runs (209 atoms): 167 to 677 s each on 16 vCPUs (AMD EPYC, Intel Xeon)."]}